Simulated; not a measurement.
{"formula": "ScCo8", "space_group": "I4/mmm", "property": "magnetocrystalline anisotropy and orbital moments", "method": {"name": "r²SCAN with spin–orbit coupling, in the projected form, by second variation, summed by tetrahedra, without the spins' canting", "program": "dft", "known_error": "On 20 ferromagnetic metals in our tests, given their measured structures and orders, it had the measured easy direction for 16 and the anisotropy constant within a factor of two for 10, but another order can reverse its sign. r²SCAN has no unique form for spins that can tilt. On 60 random magnets with small cells, in the DFT code but with smearing, older PAW data and coarser k-meshes, the spin–orbit part in its multicollinear form, which we trust less, differed from the projected form's by a median of 21%, and had the other sign for 6."}, "notes": ["The anisotropy is for 0 K, and includes the dipolar energy. We haven't tested the orbital moments against measurements.", "An element's sites are numbered as they come in the structure.", "The remaining notes are on the crystal's structure and ground state.", "r²SCAN puts the magnetic metals Cr, Fe and Co too low in energy beside many of their compounds, so one that has been made can seem unstable, most of all where that element is among its competing phases.", "r²SCAN can give a metal moments that are too large, or that the real one lacks, and can choose the wrong order."], "structure": {"cell": {"a": 7.657, "c": 3.606}, "sites": [["Sc", "2a", 0, 0, 0], ["Co", "8h", 0.3206, 0.3206, 0], ["Co", "8i", 0.3453, 0, 0]], "relaxed_in": "r²SCAN", "starting_structure": "a calculated one from the Alexandria database"}, "values": {"anisotropy_constant_MJ_per_m3": -0.24, "anisotropy_energy_meV_per_magnetic_atom": -0.019, "easy_plane_at_right_angles_to": "c", "direction_is_clear_of_the_k_point_error": true, "field_that_turns_it_out_of_the_plane_T": 0.41, "spin_magnetisation_T": 1.46, "orbital_moments_μB": {"spins along c": {"Sc": -0.009, "Co1": 0.08, "Co2": 0.07}, "spins along a": {"Sc": -0.013, "Co1": 0.075, "Co2": 0.075}}}, "ground_state": {"method": "r²SCAN", "program": "dft", "energy_above_hull_meV_per_atom": 86, "magnetic_order": "ferromagnetic"}, "notes_on_the_results": {"notes": ["Spin–orbit coupling is added to the collinear state by second variation. In r²SCAN the spin moments within atomic spheres are Sc −0.33, Co1 1.88, Co2 1.82 μB. The magnetic atoms are taken to be those of Co1 and Co2.", "The spins lie in the plane at right angles to c. Along c they cost 0.0194 meV per magnetic atom more, so K = −0.236 MJ/m³, to within about 0.020 from the k-points and how they are summed.", "In meV per magnetic atom, the energy along a less that along c is made of −0.0238 from spin–orbit coupling in second variation with smearing, −0.0006 from removing the smearing and +0.0049 from the dipolar fields between the atoms (without a sample's shape). Half the change in each element's spin–orbit energy is Sc −0.0021, Co −0.0212. That splits what two elements cause together equally between them, and would add up to the first part if second order were exact.", "Orbital moments are means over a site's atoms, projected on orthogonalised (Löwdin) atomic orbitals, in second variation, and positive where parallel to the atom's spin.", "As a magnet it has no easy axis, and so no magnetic hardness.", "The dipolar part is summed over the spin density of the run without spin–orbit coupling. It leaves out each atom's field on itself, taking an atom to be all the points that lie nearest to it. With touching spheres as the atoms, it would be +0.0051 meV per magnetic atom, in place of +0.0049.", "In its projected form, r²SCAN sees the spin density only along the direction that is being tested, so a tilt of the spins away from that direction has no exchange field. Symmetry lets the spins cant when they lie along some of these directions. The projected form leaves out the energy of that canting, which can exceed the whole anisotropy, and reverse its sign.", "The finest k-mesh has 2,880 points. The directions' energies are summed on it by tetrahedra, which have no smearing but converge more slowly with the k-mesh. The density, the spin and orbital moments and the elements' shares have a Gaussian smearing of 0.1 eV. The PAW data and the cutoff, of 561 eV, are the defaults of the DFT code."]}, "run_times": {"this_property": ["r²SCAN single point (9 atoms, 360 k-points, spin-polarised): 43 s on 4 vCPUs (Intel Xeon).", "NumPy and SciPy, dipolar sum over the spin density: 11 s on 4 vCPUs (Intel Xeon).", "r²SCAN single point with force-theorem magnetic anisotropy, continued from the converged state (9 atoms, 360 k-points, 2,880-point k-mesh for the non-self-consistent bands, spin-polarised): 5.6 min on 4 vCPUs (Intel Xeon).", "Together these used 26 vCPU-minutes."]}}